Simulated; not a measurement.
{"formula": "Ga2O3", "crystal": "β-Ga2O3", "space_group": "C2/m", "property": "how much a point defect lowers the lattice thermal conductivity", "of": {"defect": "Li between the atoms", "charge": 1, "unpaired_electrons": 0, "masses_amu": {"Li": 6.9}, "1e20_per_cm3_as_percent_of_the_atoms": 0.11}, "series": ["Defects between the atoms in β-Ga2O3, at a charge of +1, as scatterers of heat", "Li between the atoms in β-Ga2O3, at each charge, as a scatterer of heat", "Li between the atoms in different crystals, at a charge of +1, as a scatterer of heat"], "method": {"programs": "VASP 6.6.1 for the forces, phono3py 4.13 for three-phonon scattering and the Boltzmann equation, FourPhonon 1.3 for four-phonon scattering, and our own scripts for the sum over the three lowest branches, isotope scattering (by Tamura's formula), relaxations, force constants and T-matrix", "steps": ["The defect's spin and starting structure were taken from a separate search of ours in VASP, among several structures. By that search's energies in r²SCAN, set against HSE06's band edges, this is its stable charge for Fermi levels from 0 to 4.17 eV above the valence-band top, in a gap of 4.2 eV.", "It was relaxed in r²SCAN in supercells of 90 and 160 sites, and from r²SCAN's structure in HSE06 and in PBEsol in 90, each at that method's own lattice constants, in a uniform background charge. Its distances and stretching constants are given for the large supercell in r²SCAN, and for the small one in the other two.", "In each of those, force constants were calculated for the guest and its first neighbours, and for any far-moved or spin-bearing atoms and their neighbours, by moves of ±0.02 Å, with symmetry used for equivalent atoms. In r²SCAN's small supercell that was done for the nearest 14 atoms, out to about the second neighbours, and every method takes the outer ones' part from there. HSE06 and PBEsol take the change from the small supercell to the large one from r²SCAN. Further out, to about 9 Å, the change in the force constants comes from the defect's strain and the pure crystal's third-order constants.", "Each phonon's rate of scattering is the T-matrix's, which holds to all orders for one defect in an endless crystal (after Mingo and others, 2010). It's averaged over the defect's orientations, multiplied by the concentration, and added to the phonon's other rates. A rate that is given for a frequency is a weighted mean over the phonons within about 12% of it, each scaled to it as the fourth power (or within about 20% and as the square, for the pure crystal's). So near a sharp resonance it can be far from the rate at that very frequency. Mass and bonds interfere, so their separate parts don't add up to the whole. A resonance here is a frequency at which one scattering channel's phase shift rises through an odd multiple of π/2, where that channel scatters as strongly as it can. It may be sharp or very broad, and is counted only if the shift goes on by at least 0.1π before it falls back. The shifts are found with the crystal's spectrum smoothed over about 0.2% of its highest frequency, so a resonance that needs a sharper feature of that spectrum, such as a flat band's edge, isn't counted. In 200 tests on coarser grids of frequencies and wavevectors, 96% gave the same result within 3%. In the others the lowest resonance moved by up to 60%, or was found on only one grid.", "The pure crystal was relaxed in each method, at 0 K and with no thermal expansion. HSE06's was relaxed in r²SCAN with the hybrid's change in the forces and stress added, as found in a supercell of 90 atoms.", "Its harmonic force constants come from moving each atom by ±0.02 Å, in r²SCAN in a supercell of 160 atoms. HSE06's and PBEsol's are those, plus the method's own difference from r²SCAN in 90 atoms. Each supercell has one k-point, away from Γ, and a cutoff of 420 eV. The dipoles' long-range part has VASP's Born charges in PBEsol, and the electronic permittivity in r²SCAN from our DFT code. It's multiplied by 1.05 in HSE06 and 0.91 in PBEsol, as fitted to their distant force constants.", "Its third- and fourth-order constants were fitted to the forces in small, randomly shaken supercells, in r²SCAN and in PBEsol. HSE06 has no fit of its own. It takes r²SCAN's, with the third order multiplied by 0.99, the ratio of the two methods' cubic forces in one shaken supercell.", "The conductivity is the lattice's alone, with three-phonon, four-phonon and natural isotope scattering, and is a mean over directions unless one is named. Relaxation times were summed over a mesh of 2,990 wavevectors, except in the three lowest branches, which our own script summed over 6,000 distinct ones that crowd towards Γ. There the three- and four-phonon rates are interpolated, with the three-phonon ones near Γ calculated on meshes two and four times as fine. For longer waves than were calculated, both are taken to fall as the square of the frequency. What the full solution of the Boltzmann equation adds to the relaxation times' result was taken from a mesh of 126 wavevectors, and the tunnelling between branches was added."], "known_error": "This method missed our pass mark against measurements at 300 K. For 11 impurities that give few free carriers, r²SCAN's added thermal resistivity is typically off by a factor of 1.6, either way, where the mark was 1.5. The worst three are off by 2.5 to 3, and the conductivity itself typically by 22%. Of 21 pairs of their samples that differ clearly, 15 are in the right order. A twelfth impurity gave no result. No oxide or interstitial is in that check. It's much worse for dopants that give free carriers. For five in Si, 3C-SiC and GaN, the measured added resistivity is typically four times r²SCAN's, and can be far more, probably because the carriers' own scattering is left out. So these values aren't those of a crystal with that many free carriers. The change in the force constants is cut off beyond the nearest atoms, in every method alike. Against r²SCAN's own forces for a frozen sound wave, on ten dopants, that put the bonds' part of the scattering off by about 10% in the middle of the acoustic band, and by a typical factor of 1.5 (2.7 at worst) at the lowest frequencies tested, either way. Against published calculations of 12 defects, r²SCAN's added resistivity is within 40% for nine. For three shallow dopants it's about two to four times smaller than theirs, which we haven't explained."}, "results": {"r²SCAN": {"mean_conductivity_at_300_K_without_free_carriers_W_per_m_K": {"pure": 19.0, "1e17 per cm³": 19.0, "1e18 per cm³": 19.0, "1e19 per cm³": 18.7, "1e20 per cm³": 16.6, "1e21 per cm³": 10.8}, "defects_per_cm3_that_lower_it_by": {"a tenth": 7.4e+19, "half": "over 1e21"}, "with_1e20_defects_per_cm3": {"fall_at_300_K_percent": 13, "added_thermal_resistivity_at_300_K_m_K_per_kW": 7.6, "conductivity_at_300_K_with_part_of_the_scattering_W_per_m_K": {"the change of the bonds alone, as if the guest had no mass": 16.7}, "other_conductivities_W_per_m_K": {"along a, at 300 K": {"pure": 14.1, "with_defects": 12.4}, "along b, at 300 K": {"pure": 24.5, "with_defects": 21.0}, "across a and b, at 300 K": {"pure": 18.6, "with_defects": 16.5}, "at 200 K": {"pure": 32.5, "with_defects": 26.3}, "at 400 K": {"pure": 13.6, "with_defects": 12.3}, "at 600 K": {"pure": 8.71, "with_defects": 8.19}, "with boundaries that limit free paths to 20 nm, at 300 K": {"pure": 6.17, "with_defects": 5.54}, "with boundaries that limit free paths to 100 nm, at 300 K": {"pure": 10.2, "with_defects": 8.77}, "with boundaries that limit free paths to 1000 nm, at 300 K": {"pure": 15.0, "with_defects": 12.8}}, "below_which_half_of_the_heat_is_carried_by_relaxation_times_at_300_K": {"frequency_THz": {"pure": 2.3}, "free_path_nm": {"pure": 79}}, "mean_scattering_rates_of_phonons_at_300_K_per_ns": {"1 THz": {"by_the_defects": 0.24, "by_their_bonds_alone": 0.24, "in_the_pure_crystal": 16}, "1.5 THz": {"by_the_defects": 1.3, "by_their_bonds_alone": 1.3, "in_the_pure_crystal": 36}, "2 THz": {"by_the_defects": 9.3, "by_their_bonds_alone": 7.8, "in_the_pure_crystal": 63}, "3 THz": {"by_the_defects": 49, "by_their_bonds_alone": 64, "in_the_pure_crystal": 130}, "4 THz": {"by_the_defects": 58, "by_their_bonds_alone": 58, "in_the_pure_crystal": 210}, "6 THz": {"by_the_defects": 69, "by_their_bonds_alone": 65, "in_the_pure_crystal": 320}}}, "lowest_resonance": {"frequency_THz": 2.7}, "the_guest's_neighbours": [{"to": "1 O", "distance_Å": 1.74, "stretching_constant_eV_per_Å2": 7.6}, {"to": "2 O", "distance_Å": 1.84, "stretching_constant_eV_per_Å2": 4.0}, {"to": "1 O", "distance_Å": 2.26, "stretching_constant_eV_per_Å2": -1.1}, {"to": "1 Ga", "distance_Å": 2.31, "stretching_constant_eV_per_Å2": 4.6}, {"to": "1 Ga", "distance_Å": 2.38, "stretching_constant_eV_per_Å2": 4.0}], "principal_stiffnesses_against_moving_that_atom_alone_eV_per_Å2": {"Li": [3.1, 6.2, 16.7]}}, "HSE06": {"mean_conductivity_at_300_K_without_free_carriers_W_per_m_K": {"pure": 16.4, "1e17 per cm³": 16.4, "1e18 per cm³": 16.4, "1e19 per cm³": 16.2, "1e20 per cm³": 14.7, "1e21 per cm³": 9.97}, "defects_per_cm3_that_lower_it_by": {"a tenth": 9.4e+19, "half": "over 1e21"}, "with_1e20_defects_per_cm3": {"fall_at_300_K_percent": 10, "added_thermal_resistivity_at_300_K_m_K_per_kW": 7.1, "conductivity_at_300_K_with_part_of_the_scattering_W_per_m_K": {"the change of the bonds alone, as if the guest had no mass": 14.8}, "other_conductivities_W_per_m_K": {"along a, at 300 K": {"pure": 12.1, "with_defects": 11.0}, "along b, at 300 K": {"pure": 20.9, "with_defects": 18.4}, "across a and b, at 300 K": {"pure": 16.3, "with_defects": 14.7}, "at 200 K": {"pure": 27.7, "with_defects": 23.2}, "at 400 K": {"pure": 11.8, "with_defects": 10.9}, "at 600 K": {"pure": 7.61, "with_defects": 7.25}, "with boundaries that limit free paths to 20 nm, at 300 K": {"pure": 5.65, "with_defects": 5.14}, "with boundaries that limit free paths to 100 nm, at 300 K": {"pure": 9.04, "with_defects": 7.96}, "with boundaries that limit free paths to 1000 nm, at 300 K": {"pure": 13.1, "with_defects": 11.5}}, "below_which_half_of_the_heat_is_carried_by_relaxation_times_at_300_K": {"frequency_THz": {"pure": 2.2}, "free_path_nm": {"pure": 74}}, "mean_scattering_rates_of_phonons_at_300_K_per_ns": {"1 THz": {"by_the_defects": 0.22, "by_their_bonds_alone": 0.22, "in_the_pure_crystal": 21}, "1.5 THz": {"by_the_defects": 1.3, "by_their_bonds_alone": 1.3, "in_the_pure_crystal": 47}, "2 THz": {"by_the_defects": 8.6, "by_their_bonds_alone": 7.5, "in_the_pure_crystal": 82}, "3 THz": {"by_the_defects": 58, "by_their_bonds_alone": 66, "in_the_pure_crystal": 160}, "4 THz": {"by_the_defects": 61, "by_their_bonds_alone": 60, "in_the_pure_crystal": 280}, "6 THz": {"by_the_defects": 68, "by_their_bonds_alone": 64, "in_the_pure_crystal": 380}}}, "lowest_resonance": {"frequency_THz": 2.7}, "the_guest's_neighbours": [{"to": "1 O", "distance_Å": 1.74, "stretching_constant_eV_per_Å2": 7.5}, {"to": "2 O", "distance_Å": 1.84, "stretching_constant_eV_per_Å2": 3.7}, {"to": "1 O", "distance_Å": 2.25, "stretching_constant_eV_per_Å2": -1.1}, {"to": "1 Ga", "distance_Å": 2.3, "stretching_constant_eV_per_Å2": 4.7}, {"to": "1 Ga", "distance_Å": 2.38, "stretching_constant_eV_per_Å2": 4.0}], "principal_stiffnesses_against_moving_that_atom_alone_eV_per_Å2": {"Li": [3.2, 5.8, 16.4]}}, "PBEsol": {"mean_conductivity_at_300_K_without_free_carriers_W_per_m_K": {"pure": 17.2, "1e17 per cm³": 17.2, "1e18 per cm³": 17.2, "1e19 per cm³": 16.9, "1e20 per cm³": 15.1, "1e21 per cm³": 9.74}, "defects_per_cm3_that_lower_it_by": {"a tenth": 7.4e+19, "half": "over 1e21"}, "with_1e20_defects_per_cm3": {"fall_at_300_K_percent": 13, "added_thermal_resistivity_at_300_K_m_K_per_kW": 8.3, "conductivity_at_300_K_with_part_of_the_scattering_W_per_m_K": {"the change of the bonds alone, as if the guest had no mass": 15.1}, "other_conductivities_W_per_m_K": {"along a, at 300 K": {"pure": 12.5, "with_defects": 11.0}, "along b, at 300 K": {"pure": 22.4, "with_defects": 19.3}, "across a and b, at 300 K": {"pure": 16.8, "with_defects": 14.8}, "at 200 K": {"pure": 29.1, "with_defects": 23.5}, "at 400 K": {"pure": 12.3, "with_defects": 11.2}, "at 600 K": {"pure": 7.93, "with_defects": 7.46}, "with boundaries that limit free paths to 20 nm, at 300 K": {"pure": 5.83, "with_defects": 5.25}, "with boundaries that limit free paths to 100 nm, at 300 K": {"pure": 9.48, "with_defects": 8.19}, "with boundaries that limit free paths to 1000 nm, at 300 K": {"pure": 13.8, "with_defects": 11.8}}, "below_which_half_of_the_heat_is_carried_by_relaxation_times_at_300_K": {"frequency_THz": {"pure": 2.2}, "free_path_nm": {"pure": 72}}, "mean_scattering_rates_of_phonons_at_300_K_per_ns": {"1 THz": {"by_the_defects": 0.28, "by_their_bonds_alone": 0.28, "in_the_pure_crystal": 18}, "1.5 THz": {"by_the_defects": 1.8, "by_their_bonds_alone": 1.7, "in_the_pure_crystal": 40}, "2 THz": {"by_the_defects": 18, "by_their_bonds_alone": 13, "in_the_pure_crystal": 70}, "3 THz": {"by_the_defects": 32, "by_their_bonds_alone": 47, "in_the_pure_crystal": 140}, "4 THz": {"by_the_defects": 62, "by_their_bonds_alone": 61, "in_the_pure_crystal": 230}, "6 THz": {"by_the_defects": 70, "by_their_bonds_alone": 66, "in_the_pure_crystal": 350}}}, "lowest_resonance": {"frequency_THz": 2.4}, "the_guest's_neighbours": [{"to": "1 O", "distance_Å": 1.75, "stretching_constant_eV_per_Å2": 7.3}, {"to": "2 O", "distance_Å": 1.85, "stretching_constant_eV_per_Å2": 3.8}, {"to": "1 O", "distance_Å": 2.27, "stretching_constant_eV_per_Å2": -1.0}, {"to": "1 Ga", "distance_Å": 2.31, "stretching_constant_eV_per_Å2": 4.5}, {"to": "1 Ga", "distance_Å": 2.39, "stretching_constant_eV_per_Å2": 3.8}], "principal_stiffnesses_against_moving_that_atom_alone_eV_per_Å2": {"Li": [2.9, 5.8, 15.8]}}}, "agreement": "At 300 K, 1e20 of these defects per cm³ lower the mean conductivity by 13% in r²SCAN, 10% in HSE06 and 13% in PBEsol. So the methods agree closely on the added resistivity, whose largest value is 1.17 times the smallest. The lowest resonance is at 2.7 THz in r²SCAN, 2.7 THz in HSE06 and 2.4 THz in PBEsol.", "structure": {"host": {"cell_in_Å": {"r²SCAN": {"a": 12.276, "b": 3.047, "c": 5.822, "β": 103.8}, "HSE06": {"a": 12.285, "b": 3.042, "c": 5.807, "β": 103.736}, "PBEsol": {"a": 12.273, "b": 3.049, "c": 5.811, "β": 103.733}}, "sites_in_r²SCAN": [["Ga", "4i", 0.0907, 0.0, 0.295], ["Ga", "4i", 0.3412, 0.0, 0.1853], ["O", "4i", 0.1647, 0.0, 0.6094], ["O", "4i", 0.1733, 0.0, 0.0629], ["O", "4i", 0.4963, 0.0, 0.7561]], "starting_structure": "a measured one from the Crystallography Open Database"}, "the_guest's_place_in_r²SCAN_as_fractions_of_the_cell": [0.235, 0.5, 0.533], "nearby_atoms_in_r²SCAN_in_Å_from_the_guest_with_x_along_a_and_y_in_the_plane_of_a_and_b": [["Li", 0.0, 0.0, 0.0], ["O", 1.58, 0.0, -0.73], ["O", -1.04, -1.47, 0.4], ["O", -1.04, 1.47, 0.4], ["O", 0.57, 0.0, 2.18], ["Ga", -1.51, 0.0, 1.74], ["Ga", 2.12, 0.0, 1.09], ["Ga", -1.54, -1.56, -1.41], ["Ga", -1.54, 1.56, -1.41], ["O", -2.48, 0.0, -1.66], ["O", -0.11, -1.5, -2.61], ["O", -0.11, 1.5, -2.61], ["Ga", 1.82, -1.54, -1.98], ["Ga", 1.82, 1.54, -1.98]]}, "notes": {"on all the methods": ["These values are for this defect alone, spread at random, with no clusters or precipitates. The higher concentrations may be far more than the crystal can dissolve.", "A charged defect comes with free carriers or with other defects that balance its charge, and their own scattering is left out, as is any heat that carriers conduct. For a shallow dopant, the free carriers can scatter more than the dopant does.", "The charge's pull on the ions is included only within the supercell. In 16 tests in r²SCAN, carrying it on to 11 Å by Coulomb's law typically raised the added resistivity by about 10% (from −4 to +21%), so it's probably a little low here, unless other charges screen that pull. The rates at the lowest frequencies typically rose by half, and at most nearly threefold, while some others fell. In 56 more tests it moved the lowest resonance by over 10% in about a tenth, and at most by a factor of two.", "Spin–orbit coupling is left out.", "In r²SCAN, the added resistivity at 1e20 per cm³ changes by 3.2% without the finest mesh of wavevectors, by relaxation times, and by 0.72% if the second neighbours' own force constants come from the strain alone.", "One of the pure crystal's shear moduli can be found from its long waves in two ways, which elasticity requires to agree. As speeds of sound, they differ by 8% in r²SCAN, probably from errors in the supercell's most distant force constants. ", "The pure crystal's own force constants and scattering rates were calculated once beforehand, in 1,291 core-hours, which the runs below leave out.", "VASP prints its BRMIX warning once in a charged cell's first, rough run, since that starts from neutral atoms' density. That one is harmless."]}, "run_times": ["r²SCAN relaxation in VASP, 2 runs (91 atoms): 1,398 to 1,513 s each on 16 vCPUs (AMD EPYC).", "r²SCAN force constants in VASP, 5 runs (91 atoms): 1,844 to 3,545 s each on 16 vCPUs (AMD EPYC, Intel Xeon).", "the change in the force constants, and the supercell's stability, 4 runs: 1 to 2 s each on 4 vCPUs (AMD EPYC, Intel Xeon).", "r²SCAN relaxation in VASP (161 atoms): 1,079 s on 32 vCPUs (Intel Xeon).", "r²SCAN force constants in VASP, 7 runs (161 atoms): 1,842 to 2,748 s each on 32 vCPUs (AMD EPYC, Intel Xeon).", "the T-matrix, and the Boltzmann equation in phono3py, 3 runs: 121 to 154 s each on 16 vCPUs (AMD EPYC, Intel Xeon).", "the scattering's phase shifts, for any resonances, 3 runs: 51 to 53 s each on 16 vCPUs (AMD EPYC).", "HSE06 relaxation in VASP (91 atoms): 1,790 s on 32 vCPUs (AMD EPYC).", "HSE06 force constants in VASP, 7 runs (91 atoms): 2,426 to 4,635 s each on 32 vCPUs (AMD EPYC).", "PBEsol relaxation in VASP (91 atoms): 334 s on 16 vCPUs (AMD EPYC).", "PBEsol force constants in VASP (91 atoms): 2,509 s on 16 vCPUs (AMD EPYC)."]}